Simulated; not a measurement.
{"formula": "CrVMo2O6", "space_group": "R3", "property": "Raman spectrum", "method": {"name": "harmonic modes at Γ, from force constants by displacements in r²SCAN+U, and Born charges and Raman tensors by perturbation theory in PBEsol, with Placzek's formula for a powder's areas at 532 nm and 300 K, off resonance", "program": "Our DFT code, with our own scripts for the modes, their symmetries and their areas", "known_error": "In our tests on 11 magnets with a gap, ten of them with a U, half of 62 measured Raman lines were met within 1.2%, and nine in ten within 3.8%."}, "notes": ["Strongest means of largest area. Widths aren't calculated, and a narrow line may stand taller.", "At third order our DFT code takes a magnet only in a GGA without a U, whose gap is usually far too narrow, and the response may then be several times too large. So the lines' areas, the permittivity and any longitudinal frequency are unsettled, and nothing that rests on them counts as a value.", "Only a few kinds of bond are examined in naming a mode's motion, so it may also stretch others.", "Polar modes are given at their transverse frequencies, with only the Raman area that is scattered within about 15 cm⁻¹ of those. Their longitudinal and oblique waves scatter at other frequencies, and are left out of the lines, the total and the shares.", "Scattering by magnons is left out.", "The remaining notes are on the crystal's structure and ground state.", "In r²SCAN+U, our DFT code puts Mo₂O₃, of which our lists have no measured sample, 0.2 eV per Mo below a mixture of Mo and MoO₂, with the metal at its fitted energy. VASP, whose U acts on other orbitals, puts it 0.1 eV above. So the energy of a reaction in which trivalent Mo changes its valence is unsure by a few tenths of an eV per Mo, which can bear on the energy above the hull.", "The gap in r²SCAN+U may be too narrow, but a U on Mo or W can also open a gap in a crystal that is really a metal.", "r²SCAN+U can choose the wrong magnetic order, or give one to a crystal that really has none."], "caution": "Some of these results are doubtful; see the notes after them.", "values": {"lines_allowed_by_symmetry": 18, "strongest_line_cm-1": null, "strongest_line_percent_of_area": null, "strongest_line_efficiency_1e-9_per_cm_per_sr": null, "total_efficiency_1e-9_per_cm_per_sr": null, "lines": [{"frequency_cm-1": 204, "symmetry": "A", "area_percent_of_strongest": null, "kinetic_energy_and_motion": "Mo 67%, V 22%"}, {"frequency_cm-1": 218, "symmetry": "E", "area_percent_of_strongest": null, "kinetic_energy_and_motion": "Mo 72%"}, {"frequency_cm-1": 231, "symmetry": "A", "area_percent_of_strongest": null, "kinetic_energy_and_motion": "Mo 40%, Cr 25%, V 23%"}, {"frequency_cm-1": 249, "symmetry": "E", "area_percent_of_strongest": null, "kinetic_energy_and_motion": "Mo 47%, V 24%, Cr 19%"}, {"frequency_cm-1": 305, "symmetry": "E", "area_percent_of_strongest": null, "kinetic_energy_and_motion": "O 47%, V 29%, Cr 21%"}, {"frequency_cm-1": 335, "symmetry": "E", "area_percent_of_strongest": null, "kinetic_energy_and_motion": "O 49%, Cr 30%"}, {"frequency_cm-1": 336, "symmetry": "A", "area_percent_of_strongest": null, "kinetic_energy_and_motion": "O 42%, V 36%; stretches V–O"}, {"frequency_cm-1": 356, "symmetry": "A", "area_percent_of_strongest": null, "kinetic_energy_and_motion": "O 52%, Cr 40%"}, {"frequency_cm-1": 377, "symmetry": "E", "area_percent_of_strongest": null, "kinetic_energy_and_motion": "O 92%"}, {"frequency_cm-1": 403, "symmetry": "A", "area_percent_of_strongest": null, "kinetic_energy_and_motion": "O 85%"}, {"frequency_cm-1": 458, "symmetry": "E", "area_percent_of_strongest": null, "kinetic_energy_and_motion": "O 90%; stretches V–O and Cr–O"}, {"frequency_cm-1": 495, "symmetry": "A", "area_percent_of_strongest": null, "kinetic_energy_and_motion": "O 86%"}, {"frequency_cm-1": 501, "symmetry": "A", "area_percent_of_strongest": null, "kinetic_energy_and_motion": "O 95%; stretches Cr–O and V–O"}, {"frequency_cm-1": 507, "symmetry": "E", "area_percent_of_strongest": null, "kinetic_energy_and_motion": "O 90%; stretches Cr–O and V–O"}, {"frequency_cm-1": 546, "symmetry": "E", "area_percent_of_strongest": null, "kinetic_energy_and_motion": "O 90%"}, {"frequency_cm-1": 586, "symmetry": "E", "area_percent_of_strongest": null, "kinetic_energy_and_motion": "O 97%"}, {"frequency_cm-1": 589, "symmetry": "A", "area_percent_of_strongest": null, "kinetic_energy_and_motion": "O 99%"}, {"frequency_cm-1": 645, "symmetry": "A", "area_percent_of_strongest": null, "kinetic_energy_and_motion": "O 100%"}], "optical_modes_by_where_symmetry_allows_them": {"Raman and infrared": "9A + 9E"}, "mean_electronic_permittivity_in_PBEsol": null}, "structure": {"cell": {"a": 5.167, "c": 14.234}, "sites": [["Cr", "3a", 0, 0, 0], ["V", "3a", 0, 0, 0.4971], ["Mo", "3a", 0, 0, 0.1941], ["Mo", "3a", 0, 0, 0.6923], ["O", "9b", 0.0112, 0.3705, 0.2615], ["O", "9b", 0.0219, 0.7051, 0.0935]], "relaxed_in": "r²SCAN+U (U = 1 eV on Cr, 1 eV on V and 2.7 eV on Mo)", "starting_structure": "a calculated one from the Alexandria database"}, "ground_state": {"method": "r²SCAN+U", "program": "our DFT code", "energy_above_hull_meV_per_atom": 29, "magnetic_order": "antiferromagnetic", "kind_of_order_is_decided_in_this_method": false}, "notes_on_the_results": {"notes": ["Those differ slightly, which adds to the error of any difference between the runs, and can by itself fail a check.", "By the unsettled areas, the line of largest area, at 231 cm⁻¹ and of symmetry A, has an efficiency of 666824 × 10⁻⁹ per cm and steradian, and 25% of the area of all the transverse lines. Together, they have 2697462 × 10⁻⁹ per cm and steradian.", "The line at 645 cm⁻¹ is 68% as strong as the strongest, so the calculation's error could make them change places.", "In the vibration at 231 cm⁻¹, with the largest move of an atom taken as 0.1 Å, the first-order changes of length include −0.02 to +0.03 Å for Cr–O (1.98 to 2.07 Å long), −0.01 to +0.04 Å for V–O (1.99 to 2.12 Å long, and changing most at 1.99) and −0.04 to +0.01 Å for Mo–O (2.11 to 2.13 Å long, and changing most at 2.12).", "For the three strongest lines by the unsettled areas, the sites with at least 15% of the kinetic energy are: Mo2 (30%), Cr (25%) and V (23%) in the A line at 231 cm⁻¹; O1 (52%) and O2 (48%) in the A line at 645 cm⁻¹; O1 (32%), Cr (30%) and O2 (17%) in the E line at 335 cm⁻¹. An element's sites are numbered in the structure's order.", "With a least direct gap of only 0.31 eV in PBEsol, the Raman strengths are rough, and in our test a gap of 1.2 eV gave ZnO the wrong strongest line. They grow fast as a gap narrows, so any error in the gap shows in them, and a laser of 2.33 eV that is near the real gap, or above it, gives other strengths, by resonance.", "A separate calculation of its harmonic spectrum, by frozen waves, found no imaginary mode at its own wavevectors.", "The remaining notes are on the crystal's structure and ground state.", "The magnetic order is undecided, since the lowest states are too close to rank with confidence."]}, "run_times": {"this_property": ["Our DFT code, r²SCAN+U finite-difference Γ-point phonons with their ground state (20 atoms, 81 k-points, spin-polarised): 11 min on 16 vCPUs (Intel Xeon).", "Our DFT code, PBEsol single point (20 atoms, 49 k-points, spin-polarised): 10 s on 4 vCPUs (Intel Xeon).", "Our DFT code, PBEsol DFPT Raman tensors and χ⁽²⁾ with their ground state (20 atoms, 5×5×5 k-mesh, 600-point k-mesh for the field's response in a reduced basis, spin-polarised): 2.2 h on 32 vCPUs (Intel Xeon).", "Our DFT code, PBEsol single point, 2 runs (20 atoms, spin-polarised): 22 s (49 k-points) and 74 s (81 k-points) on 4 vCPUs (Intel Xeon).", "Our DFT code, PBEsol single point (20 atoms, 196 k-points, spin-polarised): 54 s on 16 vCPUs (Intel Xeon).", "Our DFT code, PBEsol DFPT permittivity and Born charges with their ground state (20 atoms, 81 k-points, 400-point k-mesh for the field's response in a reduced basis, spin-polarised): 9.3 min on 16 vCPUs (Intel Xeon).", "Our DFT code, PBEsol single point with band energies, 3 runs (20 atoms, 196 k-points, spin-polarised): from 77 s (bands at 38 k-points) to 2.8 min (bands at 85 k-points) on 16 vCPUs (Intel Xeon), summing to 6.4 min.", "Together these used 79 vCPU-hours."]}}